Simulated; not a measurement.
{"formula": "ZrTi2Ni2", "space_group": "P4/mbm", "property": "electric field gradients and quadrupole couplings", "method": {"name": "r²SCAN", "program": "our DFT code", "known_error": "In our tests on 74 crystals, 83 quadrupole couplings of various elements lay typically 10% from the measured ones, and within 25% four times in five, though small ones can be far off."}, "notes": ["The gradients are for atoms at rest. Vzz is the tensor's principal value of largest size. A coupling is the size of eQVzz/h, for the isotope's tabulated quadrupole moment Q (Stone, IAEA, INDC(NDS)-0833, 2021).", "The gradient at Ni is less sure than the known error says. In our repeats of gradients over 0.3 × 10²¹ V/m² that passed our other checks, our DFT code's and VASP's sizes differed by over a quarter at 17 of 48 sites of Ni and 12 of 44 of Ir, against 4% of all others."], "caution": "Some of these results are doubtful; see the notes after them.", "structure": {"cell": {"a": 7.139, "c": 3.008}, "sites": [["Zr", "2a", 0, 0, 0], ["Ti", "4h", 0.1617, 0.6617, 0.5], ["Ni", "4g", 0.3744, 0.8744, 0]], "relaxed_in": "r²SCAN", "starting_structure": "a calculated one from the Alexandria database"}, "values": {"sites": {"Zr": {"Vzz_1e21_V_per_m2": 12.8, "asymmetry": 0.0, "isotope": "91Zr", "quadrupole_coupling_size_MHz": 54.6, "highest_NQR_line_MHz": 16.4}, "Ti": {"Vzz_1e21_V_per_m2": 1.85, "asymmetry": 0.92, "Vzz_axis": "at right angles to c", "isotope": "49Ti", "quadrupole_coupling_size_MHz": 11.1, "highest_NQR_line_MHz": 2.16}, "Ni": {"Vzz_1e21_V_per_m2": -3.12, "asymmetry": 0.76, "isotope": "61Ni", "quadrupole_coupling_size_MHz": 12.2, "highest_NQR_line_MHz": 6.67}}}, "ground_state": {"method": "r²SCAN", "program": "our DFT code", "energy_above_hull_meV_per_atom": 90, "magnetic_order": "none"}, "notes_on_the_results": {"notes": ["At Zr and Ni, a coarser mesh of k-points may change the gradient by up to a quarter, or by 0.04 × 10²¹ V/m² where it is small.", "Where the asymmetry is near 1, Vzz's sign and axis say little."]}, "run_times": {"this_property": ["Our DFT code, r²SCAN single point with electric field gradients (10 atoms, 2,432 k-points): 31 s on 16 vCPUs (Intel Xeon).", "Our DFT code, r²SCAN single point with electric field gradients (10 atoms, 1,200 k-points): 26 s on 4 vCPUs (AMD EPYC).", "Together these used 10 vCPU-minutes."]}}